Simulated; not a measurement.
{"formula": "CuZnAuO4", "space_group": "Imma", "property": "band gap under pressure", "method": {"name": "r²SCAN, from cells of slightly less and more volume with the shape and atoms relaxed, at 0 K", "program": "dft", "known_error": "In our tests of r²SCAN on nine mostly stiff crystals without moments, the gap's dE/d ln V was on average 1.0 eV from the measured one and its dE/dP 7 meV per GPa, though a soft crystal's error per GPa can be many times that."}, "notes": ["The slopes leave out spin–orbit coupling, which can change them.", "The remaining notes are on the crystal's structure and ground state.", "r²SCAN binds monovalent Cu in oxides too weakly against divalent Cu and the metal, by about 0.1 eV for each Cu atom in our test against measurement. So it makes Cu₂O unstable against CuO and Cu, though the real one is stable.", "r²SCAN puts Cu's and Ag's filled d levels too high, so such a compound's gap is typically 0.8 to 1.5 eV too narrow, and can close."], "caution": "Some of these results are doubtful; see the notes after them.", "values": {"gap_slope_with_pressure_meV_per_GPa": 28.0, "gap_slope_with_log_volume_eV": -1.57, "least_direct_gap_slope_with_log_volume_eV": 0.12, "hydrostatic_bulk_modulus_GPa": 56.2}, "structure": {"cell": {"a": 5.442, "b": 5.789, "c": 11.471}, "sites": [["Cu", "4c", 0.25, 0.25, 0.25], ["Zn", "4e", 0, 0.25, 0.6464], ["Au", "4a", 0, 0, 0], ["O", "8h", 0, 0.0388, 0.264], ["O", "8i", 0.2422, 0.25, 0.9707]], "relaxed_in": "r²SCAN", "starting_structure": "a calculated one from the Alexandria database"}, "ground_state": {"method": "r²SCAN", "program": "dft", "energy_above_hull_meV_per_atom": 98, "band_gap_eV": 0.27, "band_gap_with_spin_orbit_eV": 0.21, "magnetic_order": "none"}, "notes_on_the_results": {"notes": ["With 1% less and more volume (steps of 0.01 in ln V), and the shape and atoms relaxed, the pressure changes by +0.58 and −0.54 GPa, which is a bulk modulus of 56.2 GPa. Each 1% of volume changes a by 0.04%, b by −0.06% and c by 1.02%.", "The r²SCAN gap changes by +16 meV when squeezed and by −15 meV when stretched, so dE/d ln V is −1.57 eV and dE/dP is 28.0 meV per GPa.", "The least direct gap changes by −2 meV when squeezed and by 0 meV when stretched, so its dE/d ln V is 0.12 eV and its dE/dP is −2.2 meV per GPa. The two sides differ, so that slope is rough.", "A slope of under 1 eV in the volume is within the method's error, so even its sign is unsure."]}, "run_times": {"this_property": ["r²SCAN relaxation in a fixed cell, 6 runs (14 atoms, 240 k-points): from 8 s (1 step) to 21 s (6 steps) on 16 vCPUs (AMD EPYC), summing to 77 s.", "r²SCAN single point with band energies, 3 runs (14 atoms, 128 k-points, bands at 118 k-points): 10 s each on 16 vCPUs (AMD EPYC), summing to 30 s.", "Together these used 29 vCPU-minutes."]}}